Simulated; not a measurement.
{"material": "amorphous Zn₀.₆Hf₀.₄O₁.₄ on GaN", "family": "amorphous insulators on GaN and silicon carbide", "design": {"channel": "GaN", "host": "Zn", "guest": "Hf", "share": 0.4, "nitrogen": 0}, "what": "one periodic stack of amorphous Zn₀.₆Hf₀.₄O₁.₄ and GaN(0001), with two interfaces", "formula": "Ga120Hf20Zn30H18N120O79", "method": "Quenched from the melt with the learned potential PET-MAD, and partly relaxed in r²SCAN with the channel's inner planes held. The barriers use this stack's line-up, HSE06 edges for the channel, and dielectric-dependent PBE0 edges for the vibrating glass. The channel is two mirrored halves, whose backs are capped with hydrogen and face each other across a gap.", "check_against_measurements": {"summary": "Barriers for holes were compared with 18 photoemission values from three groups, mostly of simple oxides on GaN. A change of insulator within one group's values was 0.63 eV off, against 1.03 eV for predicting no change, but among the metal oxides alone it was hardly better than predicting no change. Barriers for electrons failed the same check (1.6 eV off, no better than no change), and oxynitrides, the interface's own dipole and the other properties are unchecked.", "properties": {"barrier for holes": {"bar": "missed, with an error in a change of 0.63 eV, where 0.5 was allowed and predicting no change gives 1.03", "least_change_taken_as_resolved": "0.65 eV"}}, "failed": {"barrier for electrons": "an error in a change of 1.63 eV, against a bar of 0.50 and 1.60 for predicting no change"}}, "known_limit": "Against 12 measured cases on GaN and SiC, ten of this method's conduction edges were within about 0.8 eV, as often high as low. MgO's was about 3 eV too low, and that of an oxide of Al and Ti 1.5 eV too high. So a change in the barrier for electrons between insulators was no better than predicting none.", "caveats": ["By our own rule, a cell is partly crystallised if its cations' strongest Bragg peak is over half a perfect crystal's. Glassy ones have 0.15 to 0.4 of it, and some lie between.", "The hybrid's gaps of these glasses can miss those of real films by about 2 eV either way. Silica's is 9.9 eV against a measured 8.9 (Afanas'ev and Stesmans, 2000), and MgO's barriers on GaN are 2.3 eV for holes and 0.1 for electrons, against a measured 1.2 and 2.8 (Supardan and colleagues, 2019)."], "against_photoemission": "This very pair wasn't compared. In the check's ZnO on GaN, the barrier for holes is 0.71 eV below one group's measured value. This design may miss by another amount.", "quench_ps": 14.1, "partly_crystallised": false, "strongest_bragg_peak_of_the_cations": 0.271, "barriers_ev": {"electrons": 0.947, "holes": 0.511}, "r2scan_gap_at_one_k_point_ev": 2.047, "largest_force_left_ev_angstrom": 0.08, "structure_from_learned_potential": {"lattice_angstrom": [[9.567, 5.524, 0.0], [-9.567, 5.524, 0.0], [0.0, 0.0, 46.698]], "sites_fractional": [["Ga", 0.9998, 0.5033, 0.601], ["Ga", 0.1637, 0.8357, 0.6001], ["Ga", 0.9979, 0.0031, 0.5986], ["Ga", 0.1657, 0.3375, 0.599], ["Ga", 0.332, 0.6715, 0.6005], ["Ga", 0.3329, 0.1694, 0.6007], ["Ga", 0.4979, 0.5026, 0.6012], ["Ga", 0.6643, 0.8354, 0.6008], ["Ga", 0.5, 0.0037, 0.6009], ["Ga", 0.6648, 0.3346, 0.6016], ["Ga", 0.8301, 0.668, 0.5995], ["Ga", 0.8287, 0.1679, 0.6008], ["N", 0.1658, 0.67, 0.5867], ["N", 0.3321, 0.002, 0.5874], ["N", 0.1667, 0.1705, 0.5865], ["N", 0.3329, 0.5049, 0.5871], ["N", 0.4971, 0.8365, 0.5868], ["N", 0.499, 0.3364, 0.5875], ["N", 0.6633, 0.6681, 0.5869], ["N", 0.8307, 0.0025, 0.5869], ["N", 0.6634, 0.1692, 0.5867], ["N", 0.8318, 0.5008, 0.5875], ["N", 0.9975, 0.835, 0.5864], ["N", 0.9975, 0.3348, 0.587], ["Ga", 0.1667, 0.6669, 0.5452], ["Ga", 0.3335, 0.0002, 0.5454], ["Ga", 0.1671, 0.1672, 0.5448], ["Ga", 0.3339, 0.501, 0.5452], ["Ga", 0.4995, 0.8339, 0.5452], ["Ga", 0.5002, 0.3339, 0.5456], ["Ga", 0.6659, 0.6668, 0.5452], ["Ga", 0.8326, 0.0004, 0.5451], ["Ga", 0.6661, 0.167, 0.5452], ["Ga", 0.8331, 0.4996, 0.5455], ["Ga", 0.9998, 0.8333, 0.5448], ["Ga", 0.9993, 0.3334, 0.5453], ["N", 0.0, 0.5, 0.5315], ["N", 0.1667, 0.8333, 0.5315], ["N", 0.0, 0.0, 0.5315], ["N", 0.1667, 0.3333, 0.5315], ["N", 0.3333, 0.6667, 0.5315], ["N", 0.3333, 0.1667, 0.5315], ["N", 0.5, 0.5, 0.5315], ["N", 0.6667, 0.8333, 0.5315], ["N", 0.5, 0.0, 0.5315], ["N", 0.6667, 0.3333, 0.5315], ["N", 0.8333, 0.6667, 0.5315], ["N", 0.8333, 0.1667, 0.5315], ["Ga", 0.0, 0.5, 0.4896], ["Ga", 0.1667, 0.8333, 0.4896], ["Ga", 0.0, 0.0, 0.4896], ["Ga", 0.1667, 0.3333, 0.4896], ["Ga", 0.3333, 0.6667, 0.4896], ["Ga", 0.3333, 0.1667, 0.4896], ["Ga", 0.5, 0.5, 0.4896], ["Ga", 0.6667, 0.8333, 0.4896], ["Ga", 0.5, 0.0, 0.4896], ["Ga", 0.6667, 0.3333, 0.4896], ["Ga", 0.8333, 0.6667, 0.4896], ["Ga", 0.8333, 0.1667, 0.4896], ["N", 0.1667, 0.6667, 0.4759], ["N", 0.3333, 1.0, 0.4759], ["N", 0.1667, 0.1667, 0.4759], ["N", 0.3333, 0.5, 0.4759], ["N", 0.5, 0.8333, 0.4759], ["N", 0.5, 0.3333, 0.4759], ["N", 0.6667, 0.6667, 0.4759], ["N", 0.8333, 1.0, 0.4759], ["N", 0.6667, 0.1667, 0.4759], ["N", 0.8333, 0.5, 0.4759], ["N", 0.0, 0.8333, 0.4759], ["N", 1.0, 0.3333, 0.4759], ["Ga", 0.1667, 0.6667, 0.434], ["Ga", 0.3333, 1.0, 0.434], ["Ga", 0.1667, 0.1667, 0.434], ["Ga", 0.3333, 0.5, 0.434], ["Ga", 0.5, 0.8333, 0.434], ["Ga", 0.5, 0.3333, 0.434], ["Ga", 0.6667, 0.6667, 0.434], ["Ga", 0.8333, 1.0, 0.434], ["Ga", 0.6667, 0.1667, 0.434], ["Ga", 0.8333, 0.5, 0.434], ["Ga", 0.0, 0.8333, 0.434], ["Ga", 1.0, 0.3333, 0.434], ["N", 0.0, 0.5, 0.4203], ["N", 0.1667, 0.8333, 0.4203], ["N", 0.0, 0.0, 0.4203], ["N", 0.1667, 0.3333, 0.4203], ["N", 0.3333, 0.6667, 0.4203], ["N", 0.3333, 0.1667, 0.4203], ["N", 0.5, 0.5, 0.4203], ["N", 0.6667, 0.8333, 0.4203], ["N", 0.5, 0.0, 0.4203], ["N", 0.6667, 0.3333, 0.4203], ["N", 0.8333, 0.6667, 0.4203], ["N", 0.8333, 0.1667, 0.4203], ["Ga", 0.0, 0.5, 0.3784], ["Ga", 0.1667, 0.8333, 0.3784], ["Ga", 0.0, 0.0, 0.3784], ["Ga", 0.1667, 0.3333, 0.3784], ["Ga", 0.3333, 0.6667, 0.3784], ["Ga", 0.3333, 0.1667, 0.3784], ["Ga", 0.5, 0.5, 0.3784], ["Ga", 0.6667, 0.8333, 0.3784], ["Ga", 0.5, 0.0, 0.3784], ["Ga", 0.6667, 0.3333, 0.3784], ["Ga", 0.8333, 0.6667, 0.3784], ["Ga", 0.8333, 0.1667, 0.3784], ["N", 0.1667, 0.6667, 0.3647], ["N", 0.3333, 1.0, 0.3647], ["N", 0.1667, 0.1667, 0.3647], ["N", 0.3333, 0.5, 0.3647], ["N", 0.5, 0.8333, 0.3647], ["N", 0.5, 0.3333, 0.3647], ["N", 0.6667, 0.6667, 0.3647], ["N", 0.8333, 1.0, 0.3647], ["N", 0.6667, 0.1667, 0.3647], ["N", 0.8333, 0.5, 0.3647], ["N", 0.0, 0.8333, 0.3647], ["N", 1.0, 0.3333, 0.3647], ["H", 0.3333, 1.0, 0.3428], ["H", 0.1667, 0.1667, 0.3428], ["H", 0.3333, 0.5, 0.3428], ["H", 0.5, 0.8333, 0.3428], ["H", 0.6667, 0.6667, 0.3428], ["H", 0.6667, 0.1667, 0.3428], ["H", 0.8333, 0.5, 0.3428], ["H", 0.0, 0.8333, 0.3428], ["H", 1.0, 0.3333, 0.3428], ["Ga", 0.0038, 0.4957, 0.9992], ["Ga", 0.1661, 0.8313, 0.008], ["Ga", 0.0006, 0.9954, 0.0], ["Ga", 0.1679, 0.3308, 0.0012], ["Ga", 0.3337, 0.6623, 0.0009], ["Ga", 0.3378, 0.1679, 0.0007], ["Ga", 0.5027, 0.4975, 0.9985], ["Ga", 0.6656, 0.8332, 0.0008], ["Ga", 0.5003, 0.996, 0.9981], ["Ga", 0.6722, 0.3322, 0.9992], ["Ga", 0.8344, 0.6642, 0.9993], ["Ga", 0.838, 0.1671, 0.0013], ["N", 0.1666, 0.664, 0.0143], ["N", 0.3354, 0.9985, 0.0134], ["N", 0.1688, 0.164, 0.0141], ["N", 0.3373, 0.4974, 0.0137], ["N", 0.4983, 0.8312, 0.0138], ["N", 0.5059, 0.3339, 0.0134], ["N", 0.6674, 0.6659, 0.0132], ["N", 0.8345, 0.9973, 0.0138], ["N", 0.6649, 0.1624, 0.0134], ["N", 0.8381, 0.4999, 0.0129], ["N", 0.9984, 0.8286, 0.0149], ["N", 0.0036, 0.3325, 0.015], ["Ga", 0.1662, 0.6641, 0.0565], ["Ga", 0.3359, 0.0019, 0.0563], ["Ga", 0.1669, 0.1665, 0.0556], ["Ga", 0.3345, 0.4993, 0.0555], ["Ga", 0.5, 0.8336, 0.0555], ["Ga", 0.5016, 0.3345, 0.0553], ["Ga", 0.6663, 0.6662, 0.0552], ["Ga", 0.8335, 0.9998, 0.0556], ["Ga", 0.6663, 0.1663, 0.0552], ["Ga", 0.834, 0.5, 0.055], ["Ga", 0.9977, 0.8327, 0.0567], ["Ga", 0.0005, 0.3332, 0.0561], ["N", 0.0, 0.5, 0.0693], ["N", 0.1667, 0.8333, 0.0693], ["N", 0.0, 0.0, 0.0693], ["N", 0.1667, 0.3333, 0.0693], ["N", 0.3333, 0.6667, 0.0693], ["N", 0.3333, 0.1667, 0.0693], ["N", 0.5, 0.5, 0.0693], ["N", 0.6667, 0.8333, 0.0693], ["N", 0.5, 0.0, 0.0693], ["N", 0.6667, 0.3333, 0.0693], ["N", 0.8333, 0.6667, 0.0693], ["N", 0.8333, 0.1667, 0.0693], ["Ga", 0.0, 0.5, 0.1112], ["Ga", 0.1667, 0.8333, 0.1112], ["Ga", 0.0, 0.0, 0.1112], ["Ga", 0.1667, 0.3333, 0.1112], ["Ga", 0.3333, 0.6667, 0.1112], ["Ga", 0.3333, 0.1667, 0.1112], ["Ga", 0.5, 0.5, 0.1112], ["Ga", 0.6667, 0.8333, 0.1112], ["Ga", 0.5, 0.0, 0.1112], ["Ga", 0.6667, 0.3333, 0.1112], ["Ga", 0.8333, 0.6667, 0.1112], ["Ga", 0.8333, 0.1667, 0.1112], ["N", 0.1667, 0.6667, 0.1249], ["N", 0.3333, 1.0, 0.1249], ["N", 0.1667, 0.1667, 0.1249], ["N", 0.3333, 0.5, 0.1249], ["N", 0.5, 0.8333, 0.1249], ["N", 0.5, 0.3333, 0.1249], ["N", 0.6667, 0.6667, 0.1249], ["N", 0.8333, 1.0, 0.1249], ["N", 0.6667, 0.1667, 0.1249], ["N", 0.8333, 0.5, 0.1249], ["N", 0.0, 0.8333, 0.1249], ["N", 1.0, 0.3333, 0.1249], ["Ga", 0.1667, 0.6667, 0.1668], ["Ga", 0.3333, 1.0, 0.1668], ["Ga", 0.1667, 0.1667, 0.1668], ["Ga", 0.3333, 0.5, 0.1668], ["Ga", 0.5, 0.8333, 0.1668], ["Ga", 0.5, 0.3333, 0.1668], ["Ga", 0.6667, 0.6667, 0.1668], ["Ga", 0.8333, 1.0, 0.1668], ["Ga", 0.6667, 0.1667, 0.1668], ["Ga", 0.8333, 0.5, 0.1668], ["Ga", 0.0, 0.8333, 0.1668], ["Ga", 1.0, 0.3333, 0.1668], ["N", 0.0, 0.5, 0.1806], ["N", 0.1667, 0.8333, 0.1806], ["N", 0.0, 0.0, 0.1806], ["N", 0.1667, 0.3333, 0.1806], ["N", 0.3333, 0.6667, 0.1806], ["N", 0.3333, 0.1667, 0.1806], ["N", 0.5, 0.5, 0.1806], ["N", 0.6667, 0.8333, 0.1806], ["N", 0.5, 0.0, 0.1806], ["N", 0.6667, 0.3333, 0.1806], ["N", 0.8333, 0.6667, 0.1806], ["N", 0.8333, 0.1667, 0.1806], ["Ga", 0.0, 0.5, 0.2225], ["Ga", 0.1667, 0.8333, 0.2225], ["Ga", 0.0, 0.0, 0.2225], ["Ga", 0.1667, 0.3333, 0.2225], ["Ga", 0.3333, 0.6667, 0.2225], ["Ga", 0.3333, 0.1667, 0.2225], ["Ga", 0.5, 0.5, 0.2225], ["Ga", 0.6667, 0.8333, 0.2225], ["Ga", 0.5, 0.0, 0.2225], ["Ga", 0.6667, 0.3333, 0.2225], ["Ga", 0.8333, 0.6667, 0.2225], ["Ga", 0.8333, 0.1667, 0.2225], ["N", 0.1667, 0.6667, 0.2362], ["N", 0.3333, 1.0, 0.2362], ["N", 0.1667, 0.1667, 0.2362], ["N", 0.3333, 0.5, 0.2362], ["N", 0.5, 0.8333, 0.2362], ["N", 0.5, 0.3333, 0.2362], ["N", 0.6667, 0.6667, 0.2362], ["N", 0.8333, 1.0, 0.2362], ["N", 0.6667, 0.1667, 0.2362], ["N", 0.8333, 0.5, 0.2362], ["N", 0.0, 0.8333, 0.2362], ["N", 1.0, 0.3333, 0.2362], ["H", 0.3333, 1.0, 0.258], ["H", 0.1667, 0.1667, 0.258], ["H", 0.3333, 0.5, 0.258], ["H", 0.5, 0.8333, 0.258], ["H", 0.6667, 0.6667, 0.258], ["H", 0.6667, 0.1667, 0.258], ["H", 0.8333, 0.5, 0.258], ["H", 0.0, 0.8333, 0.258], ["H", 1.0, 0.3333, 0.258], ["Hf", 0.1983, 0.4784, 0.934], ["Hf", 0.797, 0.7398, 0.8753], ["O", 0.9468, 0.7057, 0.8993], ["O", 0.9654, 0.5465, 0.7386], ["O", 0.5222, 0.9873, 0.8723], ["O", 0.1688, 0.515, 0.687], ["O", 0.4753, 0.543, 0.7945], ["O", 0.6296, 0.7245, 0.7416], ["O", 0.4895, 0.9775, 0.9583], ["O", 0.1727, 0.6846, 0.8645], ["Zn", 0.5321, 0.3761, 0.8318], ["Zn", 0.0006, 0.8755, 0.9276], ["O", 0.7852, 0.3976, 0.8996], ["Zn", 0.5277, 0.3383, 0.9413], ["Zn", 0.785, 0.3138, 0.8234], ["O", 0.9054, 0.5124, 0.8442], ["Zn", 0.4005, 0.9902, 0.7213], ["O", 0.3044, 0.6407, 0.9625], ["O", 0.6577, 0.3363, 0.6415], ["O", 0.8378, 0.1751, 0.9626], ["O", 0.0048, 0.6963, 0.6863], ["Hf", 0.8559, 0.6302, 0.8153], ["O", 0.0352, 0.4405, 0.9084], ["O", 0.7075, 0.8355, 0.8556], ["O", 0.6786, 0.5821, 0.8418], ["O", 0.497, 0.1626, 0.6936], ["O", 0.8983, 0.2843, 0.7929], ["Zn", 0.9373, 0.1524, 0.8466], ["O", 0.8191, 0.8452, 0.9123], ["O", 0.648, 0.8322, 0.9603], ["O", 0.1772, 0.3275, 0.9615], ["Hf", 0.3406, 0.5104, 0.6659], ["O", 0.0271, 0.5151, 0.6398], ["O", 0.333, 0.8537, 0.6853], ["Zn", 0.3386, 0.0648, 0.8209], ["O", 0.1463, 0.003, 0.6845], ["O", 0.8274, 0.0156, 0.7465], ["Hf", 0.2904, 0.1948, 0.7711], ["O", 0.4703, 0.9199, 0.7511], ["O", 0.4318, 0.2397, 0.8016], ["O", 0.283, 0.0406, 0.8613], ["O", 0.7713, 0.735, 0.795], ["Zn", 0.1187, 0.8577, 0.7709], ["O", 0.187, 0.2825, 0.7907], ["O", 0.6125, 0.5964, 0.8999], ["O", 0.8173, 0.1882, 0.6394], ["O", 0.643, 0.8433, 0.6388], ["Zn", 0.8213, 0.8352, 0.7596], ["O", 0.2609, 0.3625, 0.9056], ["O", 0.8341, 0.6867, 0.9603], ["Hf", 0.6758, 0.1957, 0.6682], ["O", 0.1741, 0.5489, 0.798], ["O", 0.822, 0.6739, 0.639], ["O", 0.1492, 0.8284, 0.6399], ["Zn", 0.9936, 0.428, 0.7135], ["O", 0.59, 0.8756, 0.8072], ["Zn", 0.5186, 0.5394, 0.7558], ["Zn", 0.3378, 0.0176, 0.6625], ["O", 0.9638, 0.8081, 0.7423], ["Zn", 0.3883, 0.7949, 0.9362], ["Hf", 0.9782, 0.559, 0.8832], ["Hf", 0.9655, 0.8314, 0.6634], ["O", 0.6731, 0.5226, 0.6993], ["O", 0.8382, 0.8537, 0.6903], ["Hf", 0.5178, 0.8542, 0.6658], ["O", 0.8028, 0.4587, 0.7917], ["O", 0.5288, 0.504, 0.9584], ["O", 0.2728, 0.0169, 0.7463], ["Hf", 0.1616, 0.1693, 0.6623], ["Zn", 0.1506, 0.2977, 0.7191], ["O", 0.484, 0.6767, 0.6876], ["Zn", 0.9864, 0.3326, 0.6588], ["Zn", 0.2867, 0.4698, 0.807], ["O", 0.1747, 0.3424, 0.6394], ["O", 0.6583, 0.0122, 0.6903], ["O", 0.9215, 0.0546, 0.8093], ["Zn", 0.6588, 0.6953, 0.7015], ["O", 0.6164, 0.2704, 0.8445], ["O", 0.3621, 0.6338, 0.9098], ["Zn", 0.3625, 0.0489, 0.9331], ["Hf", 0.6007, 0.7077, 0.8198], ["O", 0.4164, 0.6094, 0.8448], ["O", 0.1744, 0.0522, 0.9152], ["Zn", 0.4428, 0.8953, 0.7903], ["Hf", 0.6833, 0.6923, 0.9399], ["Zn", 0.873, 0.6275, 0.7191], ["O", 0.3317, 0.6764, 0.6416], ["O", 0.0081, 0.0064, 0.6384], ["Hf", 0.1547, 0.6762, 0.6667], ["O", 0.6927, 0.342, 0.9594], ["O", 0.3153, 0.1577, 0.6401], ["Hf", 0.8448, 0.331, 0.9363], ["O", 0.786, 0.1743, 0.8524], ["O", 0.1648, 0.0118, 0.7975], ["Zn", 0.4972, 0.3297, 0.7076], ["O", 0.0823, 0.1281, 0.8591], ["O", 0.4807, 0.2142, 0.9069], ["O", 0.4268, 0.3512, 0.7435], ["O", 0.0505, 0.356, 0.7461], ["Zn", 0.6261, 0.904, 0.746], ["O", 0.3571, 0.1791, 0.9614], ["O", 0.2951, 0.8722, 0.9142], ["O", 0.3966, 0.3563, 0.8605], ["Zn", 0.6809, 0.0126, 0.944], ["Hf", 0.6339, 0.2042, 0.8829], ["Zn", 0.0298, 0.9801, 0.8272], ["Hf", 0.4217, 0.529, 0.8822], ["Zn", 0.8424, 0.0318, 0.7016], ["O", 0.3368, 0.8858, 0.8226], ["Hf", 0.3168, 0.886, 0.8719], ["O", 0.0138, 0.1889, 0.687], ["O", 0.0165, 0.4721, 0.9606], ["Zn", 0.0995, 0.9806, 0.7239], ["Zn", 0.6654, 0.5051, 0.6567], ["Zn", 0.1805, 0.687, 0.8229], ["Zn", 0.1733, 0.1629, 0.9477], ["Hf", 0.9895, 0.4825, 0.7764], ["O", 0.0268, 0.9876, 0.9623], ["O", 0.8402, 0.326, 0.6892], ["O", 0.0449, 0.6929, 0.7941], ["O", 0.9482, 0.7983, 0.8445], ["Hf", 0.982, 0.176, 0.7749], ["O", 0.5056, 0.0142, 0.6414], ["O", 0.3042, 0.3382, 0.6896], ["O", 0.4904, 0.5021, 0.6413], ["Hf", 0.2501, 0.1862, 0.882], ["O", 0.1101, 0.1396, 0.7442], ["O", 0.7273, 0.1468, 0.9141], ["Zn", 0.6507, 0.9744, 0.845]]}, "structure_after_r2scan": {"lattice_angstrom": [[9.567, 5.524, 0.0], [-9.567, 5.524, 0.0], [0.0, 0.0, 46.698]], "sites_fractional": [["Ga", 0.0008, 0.5033, 0.6012], ["Ga", 0.1645, 0.8355, 0.6001], ["Ga", 0.9988, 0.0034, 0.5988], ["Ga", 0.1667, 0.3375, 0.5992], ["Ga", 0.3327, 0.6716, 0.6006], ["Ga", 0.3338, 0.1695, 0.6007], ["Ga", 0.4988, 0.5027, 0.6013], ["Ga", 0.6649, 0.8355, 0.6008], ["Ga", 0.5008, 0.0039, 0.601], ["Ga", 0.6656, 0.3345, 0.6017], ["Ga", 0.8309, 0.6682, 0.5996], ["Ga", 0.8294, 0.1681, 0.601], ["N", 0.1666, 0.67, 0.5868], ["N", 0.3329, 0.0021, 0.5874], ["N", 0.1675, 0.1706, 0.5865], ["N", 0.3338, 0.5051, 0.5872], ["N", 0.4978, 0.8367, 0.5868], ["N", 0.5, 0.3366, 0.5875], ["N", 0.6641, 0.6683, 0.5869], ["N", 0.8317, 0.0029, 0.587], ["N", 0.6643, 0.1694, 0.5868], ["N", 0.8328, 0.5011, 0.5876], ["N", 0.9983, 0.8353, 0.5865], ["N", 0.9985, 0.335, 0.5871], ["Ga", 0.1668, 0.6669, 0.5453], ["Ga", 0.3337, 0.0003, 0.5455], ["Ga", 0.1672, 0.1673, 0.545], ["Ga", 0.334, 0.5011, 0.5453], ["Ga", 0.4996, 0.834, 0.5453], ["Ga", 0.5004, 0.3339, 0.5456], ["Ga", 0.6661, 0.6669, 0.5453], ["Ga", 0.8327, 0.0005, 0.5453], ["Ga", 0.6662, 0.1671, 0.5453], ["Ga", 0.8332, 0.4996, 0.5456], ["Ga", 0.9999, 0.8333, 0.5449], ["Ga", 0.9995, 0.3334, 0.5454], ["N", 0.0, 0.5, 0.5315], ["N", 0.1667, 0.8333, 0.5315], ["N", 0.0, 0.0, 0.5315], ["N", 0.1667, 0.3333, 0.5315], ["N", 0.3333, 0.6667, 0.5315], ["N", 0.3333, 0.1667, 0.5315], ["N", 0.5, 0.5, 0.5315], ["N", 0.6667, 0.8333, 0.5315], ["N", 0.5, 0.0, 0.5315], ["N", 0.6667, 0.3333, 0.5315], ["N", 0.8333, 0.6667, 0.5315], ["N", 0.8333, 0.1667, 0.5315], ["Ga", 0.0, 0.5, 0.4896], ["Ga", 0.1667, 0.8333, 0.4896], ["Ga", 0.0, 0.0, 0.4896], ["Ga", 0.1667, 0.3333, 0.4896], ["Ga", 0.3333, 0.6667, 0.4896], ["Ga", 0.3333, 0.1667, 0.4896], ["Ga", 0.5, 0.5, 0.4896], ["Ga", 0.6667, 0.8333, 0.4896], ["Ga", 0.5, 0.0, 0.4896], ["Ga", 0.6667, 0.3333, 0.4896], ["Ga", 0.8333, 0.6667, 0.4896], ["Ga", 0.8333, 0.1667, 0.4896], ["N", 0.1667, 0.6667, 0.4759], ["N", 0.3333, 1.0, 0.4759], ["N", 0.1667, 0.1667, 0.4759], ["N", 0.3333, 0.5, 0.4759], ["N", 0.5, 0.8333, 0.4759], ["N", 0.5, 0.3333, 0.4759], ["N", 0.6667, 0.6667, 0.4759], ["N", 0.8333, 1.0, 0.4759], ["N", 0.6667, 0.1667, 0.4759], ["N", 0.8333, 0.5, 0.4759], ["N", 0.0, 0.8333, 0.4759], ["N", 1.0, 0.3333, 0.4759], ["Ga", 0.1667, 0.6667, 0.434], ["Ga", 0.3333, 1.0, 0.434], ["Ga", 0.1667, 0.1667, 0.434], ["Ga", 0.3333, 0.5, 0.434], ["Ga", 0.5, 0.8333, 0.434], ["Ga", 0.5, 0.3333, 0.434], ["Ga", 0.6667, 0.6667, 0.434], ["Ga", 0.8333, 1.0, 0.434], ["Ga", 0.6667, 0.1667, 0.434], ["Ga", 0.8333, 0.5, 0.434], ["Ga", 0.0, 0.8333, 0.434], ["Ga", 1.0, 0.3333, 0.434], ["N", 0.0, 0.5, 0.4203], ["N", 0.1667, 0.8333, 0.4203], ["N", 0.0, 0.0, 0.4203], ["N", 0.1667, 0.3333, 0.4203], ["N", 0.3333, 0.6667, 0.4203], ["N", 0.3333, 0.1667, 0.4203], ["N", 0.5, 0.5, 0.4203], ["N", 0.6667, 0.8333, 0.4203], ["N", 0.5, 0.0, 0.4203], ["N", 0.6667, 0.3333, 0.4203], ["N", 0.8333, 0.6667, 0.4203], ["N", 0.8333, 0.1667, 0.4203], ["Ga", 0.0, 0.5, 0.3784], ["Ga", 0.1667, 0.8333, 0.3784], ["Ga", 0.0, 0.0, 0.3784], ["Ga", 0.1667, 0.3333, 0.3784], ["Ga", 0.3333, 0.6667, 0.3784], ["Ga", 0.3333, 0.1667, 0.3784], ["Ga", 0.5, 0.5, 0.3784], ["Ga", 0.6667, 0.8333, 0.3784], ["Ga", 0.5, 0.0, 0.3784], ["Ga", 0.6667, 0.3333, 0.3784], ["Ga", 0.8333, 0.6667, 0.3784], ["Ga", 0.8333, 0.1667, 0.3784], ["N", 0.1667, 0.6667, 0.3647], ["N", 0.3333, 1.0, 0.3647], ["N", 0.1667, 0.1667, 0.3647], ["N", 0.3333, 0.5, 0.3647], ["N", 0.5, 0.8333, 0.3647], ["N", 0.5, 0.3333, 0.3647], ["N", 0.6667, 0.6667, 0.3647], ["N", 0.8333, 1.0, 0.3647], ["N", 0.6667, 0.1667, 0.3647], ["N", 0.8333, 0.5, 0.3647], ["N", 0.0, 0.8333, 0.3647], ["N", 1.0, 0.3333, 0.3647], ["H", 0.3333, 1.0, 0.3428], ["H", 0.1667, 0.1667, 0.3428], ["H", 0.3333, 0.5, 0.3428], ["H", 0.5, 0.8333, 0.3428], ["H", 0.6667, 0.6667, 0.3428], ["H", 0.6667, 0.1667, 0.3428], ["H", 0.8333, 0.5, 0.3428], ["H", 0.0, 0.8333, 0.3428], ["H", 1.0, 0.3333, 0.3428], ["Ga", 0.0027, 0.4947, 0.9991], ["Ga", 0.1655, 0.8308, 0.0073], ["Ga", 0.0005, 0.9944, 0.9998], ["Ga", 0.1673, 0.3304, 0.0009], ["Ga", 0.3333, 0.662, 0.0007], ["Ga", 0.3369, 0.167, 0.0004], ["Ga", 0.5022, 0.4967, 0.9984], ["Ga", 0.6653, 0.8323, 0.0006], ["Ga", 0.5, 0.995, 0.9978], ["Ga", 0.6717, 0.3312, 0.9991], ["Ga", 0.8335, 0.6635, 0.999], ["Ga", 0.8375, 0.1664, 0.0011], ["N", 0.1661, 0.6636, 0.0142], ["N", 0.3353, 0.9979, 0.0133], ["N", 0.1684, 0.1635, 0.014], ["N", 0.3369, 0.4969, 0.0137], ["N", 0.4983, 0.8307, 0.0138], ["N", 0.5053, 0.3332, 0.0134], ["N", 0.6668, 0.6652, 0.0133], ["N", 0.8345, 0.9966, 0.0137], ["N", 0.6647, 0.1616, 0.0133], ["N", 0.8374, 0.4993, 0.013], ["N", 0.9978, 0.8275, 0.0148], ["N", 0.0032, 0.3316, 0.0151], ["Ga", 0.1661, 0.6642, 0.0563], ["Ga", 0.3359, 0.0017, 0.056], ["Ga", 0.1668, 0.1666, 0.0554], ["Ga", 0.3344, 0.4992, 0.0553], ["Ga", 0.5, 0.8336, 0.0554], ["Ga", 0.5016, 0.3344, 0.0551], ["Ga", 0.6662, 0.6662, 0.055], ["Ga", 0.8334, 0.9997, 0.0554], ["Ga", 0.6662, 0.1662, 0.055], ["Ga", 0.8339, 0.5, 0.0549], ["Ga", 0.9977, 0.8325, 0.0565], ["Ga", 0.0005, 0.3331, 0.056], ["N", 0.0, 0.5, 0.0693], ["N", 0.1667, 0.8333, 0.0693], ["N", 0.0, 0.0, 0.0693], ["N", 0.1667, 0.3333, 0.0693], ["N", 0.3333, 0.6667, 0.0693], ["N", 0.3333, 0.1667, 0.0693], ["N", 0.5, 0.5, 0.0693], ["N", 0.6667, 0.8333, 0.0693], ["N", 0.5, 0.0, 0.0693], ["N", 0.6667, 0.3333, 0.0693], ["N", 0.8333, 0.6667, 0.0693], ["N", 0.8333, 0.1667, 0.0693], ["Ga", 0.0, 0.5, 0.1112], ["Ga", 0.1667, 0.8333, 0.1112], ["Ga", 0.0, 0.0, 0.1112], ["Ga", 0.1667, 0.3333, 0.1112], ["Ga", 0.3333, 0.6667, 0.1112], ["Ga", 0.3333, 0.1667, 0.1112], ["Ga", 0.5, 0.5, 0.1112], ["Ga", 0.6667, 0.8333, 0.1112], ["Ga", 0.5, 0.0, 0.1112], ["Ga", 0.6667, 0.3333, 0.1112], ["Ga", 0.8333, 0.6667, 0.1112], ["Ga", 0.8333, 0.1667, 0.1112], ["N", 0.1667, 0.6667, 0.1249], ["N", 0.3333, 1.0, 0.1249], ["N", 0.1667, 0.1667, 0.1249], ["N", 0.3333, 0.5, 0.1249], ["N", 0.5, 0.8333, 0.1249], ["N", 0.5, 0.3333, 0.1249], ["N", 0.6667, 0.6667, 0.1249], ["N", 0.8333, 1.0, 0.1249], ["N", 0.6667, 0.1667, 0.1249], ["N", 0.8333, 0.5, 0.1249], ["N", 0.0, 0.8333, 0.1249], ["N", 1.0, 0.3333, 0.1249], ["Ga", 0.1667, 0.6667, 0.1668], ["Ga", 0.3333, 1.0, 0.1668], ["Ga", 0.1667, 0.1667, 0.1668], ["Ga", 0.3333, 0.5, 0.1668], ["Ga", 0.5, 0.8333, 0.1668], ["Ga", 0.5, 0.3333, 0.1668], ["Ga", 0.6667, 0.6667, 0.1668], ["Ga", 0.8333, 1.0, 0.1668], ["Ga", 0.6667, 0.1667, 0.1668], ["Ga", 0.8333, 0.5, 0.1668], ["Ga", 0.0, 0.8333, 0.1668], ["Ga", 1.0, 0.3333, 0.1668], ["N", 0.0, 0.5, 0.1806], ["N", 0.1667, 0.8333, 0.1806], ["N", 0.0, 0.0, 0.1806], ["N", 0.1667, 0.3333, 0.1806], ["N", 0.3333, 0.6667, 0.1806], ["N", 0.3333, 0.1667, 0.1806], ["N", 0.5, 0.5, 0.1806], ["N", 0.6667, 0.8333, 0.1806], ["N", 0.5, 0.0, 0.1806], ["N", 0.6667, 0.3333, 0.1806], ["N", 0.8333, 0.6667, 0.1806], ["N", 0.8333, 0.1667, 0.1806], ["Ga", 0.0, 0.5, 0.2225], ["Ga", 0.1667, 0.8333, 0.2225], ["Ga", 0.0, 0.0, 0.2225], ["Ga", 0.1667, 0.3333, 0.2225], ["Ga", 0.3333, 0.6667, 0.2225], ["Ga", 0.3333, 0.1667, 0.2225], ["Ga", 0.5, 0.5, 0.2225], ["Ga", 0.6667, 0.8333, 0.2225], ["Ga", 0.5, 0.0, 0.2225], ["Ga", 0.6667, 0.3333, 0.2225], ["Ga", 0.8333, 0.6667, 0.2225], ["Ga", 0.8333, 0.1667, 0.2225], ["N", 0.1667, 0.6667, 0.2362], ["N", 0.3333, 1.0, 0.2362], ["N", 0.1667, 0.1667, 0.2362], ["N", 0.3333, 0.5, 0.2362], ["N", 0.5, 0.8333, 0.2362], ["N", 0.5, 0.3333, 0.2362], ["N", 0.6667, 0.6667, 0.2362], ["N", 0.8333, 1.0, 0.2362], ["N", 0.6667, 0.1667, 0.2362], ["N", 0.8333, 0.5, 0.2362], ["N", 0.0, 0.8333, 0.2362], ["N", 1.0, 0.3333, 0.2362], ["H", 0.3333, 1.0, 0.258], ["H", 0.1667, 0.1667, 0.258], ["H", 0.3333, 0.5, 0.258], ["H", 0.5, 0.8333, 0.258], ["H", 0.6667, 0.6667, 0.258], ["H", 0.6667, 0.1667, 0.258], ["H", 0.8333, 0.5, 0.258], ["H", 0.0, 0.8333, 0.258], ["H", 1.0, 0.3333, 0.258], ["Hf", 0.1965, 0.4777, 0.9338], ["Hf", 0.7916, 0.7365, 0.8749], ["O", 0.9418, 0.7035, 0.8993], ["O", 0.964, 0.5435, 0.7391], ["O", 0.5123, 0.9796, 0.8743], ["O", 0.1718, 0.5162, 0.6872], ["O", 0.4711, 0.5419, 0.7937], ["O", 0.6321, 0.7234, 0.7417], ["O", 0.4882, 0.9749, 0.9581], ["O", 0.1678, 0.6833, 0.8647], ["Zn", 0.5285, 0.3737, 0.8326], ["Zn", 0.9977, 0.8742, 0.9268], ["O", 0.7825, 0.3932, 0.8999], ["Zn", 0.5274, 0.3363, 0.9411], ["Zn", 0.7761, 0.3063, 0.8231], ["O", 0.8972, 0.5052, 0.845], ["Zn", 0.4007, 0.9879, 0.7214], ["O", 0.3031, 0.6399, 0.9625], ["O", 0.6593, 0.336, 0.6415], ["O", 0.8372, 0.1718, 0.9624], ["O", 0.0073, 0.6974, 0.6866], ["Hf", 0.8515, 0.622, 0.8154], ["O", 0.0339, 0.442, 0.9086], ["O", 0.704, 0.8326, 0.8552], ["O", 0.6739, 0.577, 0.8419], ["O", 0.4979, 0.1618, 0.6934], ["O", 0.9058, 0.2808, 0.7944], ["Zn", 0.9199, 0.1381, 0.8404], ["O", 0.8139, 0.8424, 0.912], ["O", 0.6478, 0.8298, 0.9604], ["O", 0.1768, 0.3271, 0.9614], ["Hf", 0.3434, 0.5113, 0.666], ["O", 0.0299, 0.5151, 0.6399], ["O", 0.335, 0.8529, 0.6853], ["Zn", 0.3456, 0.0688, 0.8217], ["O", 0.1491, 0.0035, 0.6844], ["O", 0.8255, 0.0139, 0.7455], ["Hf", 0.291, 0.1902, 0.771], ["O", 0.47, 0.9178, 0.7513], ["O", 0.4332, 0.242, 0.8014], ["O", 0.276, 0.0408, 0.8614], ["O", 0.7649, 0.723, 0.7945], ["Zn", 0.1182, 0.8525, 0.7713], ["O", 0.1841, 0.2741, 0.7907], ["O", 0.6085, 0.5922, 0.8997], ["O", 0.8184, 0.1881, 0.6395], ["O", 0.6442, 0.8431, 0.6387], ["Zn", 0.8235, 0.837, 0.7606], ["O", 0.2513, 0.3609, 0.9047], ["O", 0.8314, 0.685, 0.9602], ["Hf", 0.6783, 0.1964, 0.6685], ["O", 0.1746, 0.5473, 0.7982], ["O", 0.8242, 0.6741, 0.6391], ["O", 0.1506, 0.8275, 0.6398], ["Zn", 0.997, 0.4289, 0.7137], ["O", 0.5854, 0.8709, 0.807], ["Zn", 0.5223, 0.5372, 0.7556], ["Zn", 0.3409, 0.0201, 0.6629], ["O", 0.9636, 0.8064, 0.7429], ["Zn", 0.3839, 0.7936, 0.9357], ["Hf", 0.9739, 0.5569, 0.8834], ["Hf", 0.9679, 0.8314, 0.6634], ["O", 0.6744, 0.5226, 0.6994], ["O", 0.8412, 0.8543, 0.6901], ["Hf", 0.5197, 0.8544, 0.6659], ["O", 0.8003, 0.4491, 0.7921], ["O", 0.5282, 0.5017, 0.9585], ["O", 0.2719, 0.0124, 0.7462], ["Hf", 0.1637, 0.1693, 0.6625], ["Zn", 0.1569, 0.3008, 0.7193], ["O", 0.4865, 0.6776, 0.6875], ["Zn", 0.9884, 0.3323, 0.6592], ["Zn", 0.2827, 0.4625, 0.8062], ["O", 0.1778, 0.3432, 0.6394], ["O", 0.6607, 0.0128, 0.69], ["O", 0.9153, 0.0344, 0.8052], ["Zn", 0.662, 0.6964, 0.7016], ["O", 0.6062, 0.2608, 0.8448], ["O", 0.3624, 0.633, 0.9101], ["Zn", 0.3617, 0.0478, 0.9329], ["Hf", 0.598, 0.7037, 0.819], ["O", 0.4158, 0.6062, 0.8448], ["O", 0.1674, 0.0548, 0.9141], ["Zn", 0.4392, 0.8934, 0.7904], ["Hf", 0.6808, 0.6899, 0.9395], ["Zn", 0.8746, 0.6271, 0.7197], ["O", 0.3334, 0.6765, 0.6415], ["O", 0.0107, 0.0068, 0.6384], ["Hf", 0.1568, 0.6769, 0.667], ["O", 0.693, 0.3399, 0.9597], ["O", 0.3172, 0.1591, 0.64], ["Hf", 0.8438, 0.3283, 0.9361], ["O", 0.7735, 0.1626, 0.8509], ["O", 0.1702, 0.0081, 0.7976], ["Zn", 0.4966, 0.3289, 0.7073], ["O", 0.0677, 0.1232, 0.8564], ["O", 0.4848, 0.2102, 0.908], ["O", 0.427, 0.3482, 0.7436], ["O", 0.0532, 0.3563, 0.7462], ["Zn", 0.6237, 0.8981, 0.7463], ["O", 0.3548, 0.1767, 0.9612], ["O", 0.2834, 0.8682, 0.9148], ["O", 0.3896, 0.3505, 0.861], ["Zn", 0.6809, 0.0092, 0.9433], ["Hf", 0.6318, 0.1997, 0.8831], ["Zn", 0.029, 0.9722, 0.8259], ["Hf", 0.4176, 0.5254, 0.882], ["Zn", 0.8454, 0.0327, 0.7016], ["O", 0.338, 0.8857, 0.8236], ["Hf", 0.3077, 0.8853, 0.8724], ["O", 0.0172, 0.191, 0.6869], ["O", 0.0142, 0.4696, 0.9608], ["Zn", 0.0989, 0.9763, 0.7238], ["Zn", 0.6673, 0.5047, 0.657], ["Zn", 0.1828, 0.6856, 0.8232], ["Zn", 0.1714, 0.1622, 0.9471], ["Hf", 0.9897, 0.478, 0.7769], ["O", 0.0296, 0.9842, 0.9624], ["O", 0.8424, 0.3273, 0.6893], ["O", 0.0417, 0.6867, 0.7948], ["O", 0.9432, 0.7917, 0.8442], ["Hf", 0.9813, 0.1717, 0.7735], ["O", 0.5067, 0.0139, 0.6414], ["O", 0.3085, 0.3396, 0.6896], ["O", 0.4924, 0.5032, 0.6412], ["Hf", 0.2306, 0.1827, 0.8803], ["O", 0.1121, 0.1385, 0.7435], ["O", 0.7301, 0.144, 0.9137], ["Zn", 0.6338, 0.9616, 0.8462]]}, "definitions": "The barrier for holes is the channel's valence edge less the insulator's, and that for electrons is the insulator's conduction edge less the channel's. By our own rule, the glass's valence edge passes over one filled level for every 20 anions, which in oxides usually puts it 0.2 to 0.7 eV under the highest, and with nitrogen can put it further. Its conduction edge passes over up to as many empty levels that are spread over fewer than ten atoms.", "run_times": ["r²SCAN and HSE06 on the channel's crystal (4 atoms): 11 s on 16 vCPUs (Intel Xeon).", "melt, quench and vibrations of the glass with PET-MAD, 6 runs (120 atoms): 1,424 to 3,411 s each on 4 vCPUs (AMD EPYC, Intel Xeon).", "r²SCAN relaxation of the glass in the DFT code, 6 runs (120 atoms): 256 to 557 s each on 16 vCPUs (AMD EPYC, Intel Xeon).", "levels of the glass in the DFT code, once with HSE06 and twice with dielectric-dependent PBE0, 6 runs (120 atoms): 662 to 1,218 s each on 16 vCPUs (AMD EPYC, Intel Xeon).", "melt and quench of the insulator on the channel with PET-MAD, 10 runs (297 atoms): 763 to 1,888 s each on 16 vCPUs (AMD EPYC, Intel Xeon).", "r²SCAN relaxation of the stack in the DFT code, 10 runs (387 atoms): 514 to 1,544 s each on 16 vCPUs (AMD EPYC, Intel Xeon)."]}